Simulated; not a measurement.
{"formula": "BaSi2O5", "space_group": "Pnma", "property": "core-level binding energy in X-ray photoemission", "of": {"line": "Ba 3d5/2"}, "method": {"name": "HSE06 without the valence electrons' spin–orbit coupling, with a core electron taken out of one atom in a supercell of 64 atoms, and the valence electrons relaxed (ΔSCF)", "program": "dft", "known_error": "In our tests without moments, this calculation in HSE06 put 15 measured lines of elements past Ti too low by 0.4 to 2.8 eV, and in our runs it put the 3d lines of Ba and Cs about 5 eV below estimates that add r²SCAN's shift to the metal's measured line, so only differences between one element's crystals should be set against measurements."}, "notes": ["The hole leaves the supercell charged. The DFT code adds 0.73 eV for its periodic images, with the electrons' permittivity of 2.6 to 2.7 that it gives in r²SCAN.", "Counted from the valence band's top, an energy tells as much of that top as of the atom's charge, and a spectrum that is counted from the Fermi level would lie higher.", "The energies are the calculation's own, with no measured line to set their scale. In the supercell, the DFT code's search for a lower state of the electrons was off. Satellites, vibrations and surfaces are left out.", "The remaining notes are on the crystal's structure and ground state.", "The gap in r²SCAN is typically 20 to 30% too narrow, by our tests."], "structure": {"cell": {"a": 13.557, "b": 7.7, "c": 4.633}, "sites": [["Ba", "4c", 0.0437, 0.25, 0.2152], ["Si", "8d", 0.1834, 0.5481, 0.6378], ["O", "4c", 0.3384, 0.25, 0.0448], ["O", "8d", 0.0865, 0.0375, 0.7619], ["O", "8d", 0.219, 0.0541, 0.3459]], "relaxed_in": "r²SCAN", "starting_structure": "a measured one from the Crystallography Open Database"}, "values": {"binding_energy_from_the_valence_band_top_eV": 773.18, "counted_from": "the valence band's top"}, "ground_state": {"method": "r²SCAN", "program": "dft", "energy_above_hull_meV_per_atom": 0, "magnetic_order": "none"}, "notes_on_the_results": {"notes": ["The same calculation in plain r²SCAN gives 776.89 eV. Part of that difference is the core's own, and alike in all of the element's crystals."]}, "run_times": {"this_property": ["HSE06 single point (32 atoms, 8 k-points): 40 s on 16 vCPUs (AMD EPYC).", "r²SCAN DFPT permittivity and Born charges with their ground state (32 atoms, 24 k-points): 30 s on one H100 GPU.", "pydefect, image-charge correction: 2 s on 4 vCPUs (AMD EPYC).", "HSE06 ΔSCF core-level binding energy from a ground state and a spin-polarised core-hole run (64 atoms, 4 k-points): 12 min on 16 vCPUs (AMD EPYC).", "r²SCAN single point (32 atoms, 8 k-points): 5 s on 4 vCPUs (AMD EPYC).", "r²SCAN ΔSCF core-level binding energy from a ground state and a spin-polarised core-hole run (64 atoms, 4 k-points): 28 s on 16 vCPUs (AMD EPYC).", "Together these used 3.5 vCPU-hours and 30 s of an H100."]}}